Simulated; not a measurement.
{"formula": "Cs3HfF7", "space_group": "Cm", "property": "band gap", "method": {"name": "HSE06, without phonons or spin–orbit coupling, but for the values that name the coupling", "program": "dft"}, "notes": ["The change that spin–orbit coupling makes to the gap is from HSE06 made self-consistent with it.", "Coordinates of k are in the reciprocal axes of the conventional cell."], "caution": "The crystal's structure or ground state is in some doubt; see the notes after the results.", "structure": {"cell": {"a": 9.888, "b": 9.956, "c": 6.761, "beta": 135.44}, "sites": [["Cs", "2a", 0, 0, 0], ["Cs", "4b", -0.0336, 0.2508, 0.4469], ["Hf", "2a", 0.4817, 0, -0.0485], ["F", "2a", 0.3143, 0, 0.0242], ["F", "2a", 0.6436, 0, -0.1317], ["F", "2a", 0.7495, 0, 0.3717], ["F", "4b", 0.0429, 0.3015, 0.0852], ["F", "4b", 0.288, 0.1207, 0.599]], "relaxed_in": "r²SCAN", "starting_structure": "a calculated one from the Alexandria database"}, "values": {"band_gap_eV": 7.6, "gap_type": "indirect", "valence_top_at": "zone-boundary point k = (0, 0, 0.5)", "conduction_bottom_at": "Γ", "least_direct_gap_eV": 7.65, "least_direct_gap_at": "Γ", "band_gap_with_spin_orbit_eV": 7.6, "least_direct_gap_with_spin_orbit_eV": 7.65}, "ground_state": {"method": "r²SCAN", "program": "dft", "energy_above_hull_meV_per_atom": 4, "band_gap_eV": 6.35, "band_gap_with_spin_orbit_eV": 6.35, "magnetic_order": "none"}, "notes_on_the_results": {"notes": ["The remaining notes are on the crystal's structure and ground state.", "The crystal's relaxation moved far from the starting structure."], "on_the_method": {"known_error": "In our tests on 19 halides to which it gave over 6 eV, HSE06 was 2 eV narrower than the measured gap on average."}}, "run_times": {"this_property": ["HSE06 single point with band energies (11 atoms, 3×3×3 k-mesh, bands at 5 k-points): 19 s on 16 vCPUs (Intel Xeon).", "HSE06 single point (11 atoms, 16 k-points): 7 s on 16 vCPUs (Intel Xeon).", "HSE06+SOC single point (11 atoms, 16 k-points): 50 s on 16 vCPUs (Intel Xeon).", "Together these used 20 vCPU-minutes."]}}